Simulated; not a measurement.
{"step": "Ru(OH)* → RuO* + H*", "face": "RuAl(110)", "about": "Part of a network of reactions for the thermal atomic layer deposition of RuAl on itself. The slab was cut from the crystal at rev-vdW-DF2's lattice (a = 2.993 Å), and is 6.3 Å thick, with its lowest 50% of atoms held and Al and Ru outermost. In rev-vdW-DF2 its surface energy is 42% above that of the lowest face that was tried, (100), at chemical potentials midway between those of the film's equilibria with its two neighbouring solids. In rev-vdW-DF2's tests of this slab with Cl, CO and an adatom, a finer k-mesh than the energies' moved an energy of adsorption by up to 0.007 eV (0.4%), a wider cell (where the site was the same) by 0.01 eV (0.6%), and more held layers by 0.05 eV (2.7%), where the percentages are of those energies' mean size. The clean slab has no moment in rev-vdW-DF2, but r²SCAN+rVV10 has a magnetic state that is 1 meV an atom lower, which isn't used.", "method": "Plane-wave PAW DFT in our DFT code. rev-vdW-DF2 made the structures and vibrations, from starts that learned potentials proposed, and r²SCAN+rVV10, optB88-vdW and RPBE are single points on those structures. optB88-vdW is close kin to rev-vdW-DF2, so their agreement shows little, and RPBE has no dispersion, so it binds large fragments too weakly. A star marks what is adsorbed. Each fragment is alone in its cell on a clean face, where a film that grows is crowded and rough. Energies are electronic, with no zero-point energy unless they say so. The slab is Al32Ru32, with its lowest 32 atoms held, in a cell of 1.01 nm² by 22.5 Å, with a dipole correction. Its k-mesh is 2×2 shifted for structures and 3×3 for energies, which are extrapolated from a Gaussian smearing of 0.2 eV. Each energy had a search for lower electronic states. rev-vdW-DF2's also tested for a magnet, and the other methods have spin only where it found one. Wavenumbers are with the slab held still, so by the reduced mass the stretch of a bond to one of its atoms is too low, by up to about half where that atom is much the lighter. Reactants and products are each at their lowest found, and apart, from runs that aren't among those timed here. Atoms count as bonded within 1.22 times the sum of their covalent radii plus 0.1 Å, and hollows of different stacking aren't told apart.", "search": "The learned potential PET-MAD began 18 scans and 40 guesses with the bonds half made, and refined the lowest, which it also tried at 24 other places. Another learned potential climbed from 32 copies of the lowest tops. DFT tried 3 of the lowest paths, and a lower one may exist. Moves between sites and conformers are taken to be faster than the step. One calculator jumped between all these structures, which is the likely cause of any warning on its trajectory's energy.", "known_errors": ["Against 15 barriers of small molecules on Ru, Rh, Ir and NiAl, derived from measurements (three are those of functionals that match molecular beams, one of them RPBE), the mean absolute error was 0.41 eV (46% of the mean size) in rev-vdW-DF2, 0.50 (55%) in r²SCAN+rVV10, 0.35 (39%) in optB88-vdW and 0.16 (18%) in RPBE. On average rev-vdW-DF2 put the 7 from the gas 0.56 eV (77%) too low, the 5 splittings on the surface 0.29 eV (31%) too low and the 3 recombinations 0.28 eV (22%) too high. In rev-vdW-DF2, 29 differences between them of over 0.2 eV (0.87 on average) were 58% off, and 86% had the right sign. So rev-vdW-DF2 missed our pass mark (0.2 eV and 25%, with differences under 50% off and 85% right in sign). RPBE met it. Trends between faces are barely tested. No measured case had a halogen, a precursor or a large ligand, or was on Mo or a silicide.", "In all 26 whole reactions that were checked against tabulated enthalpies (of metal halides, carbonyls and RuO₄), all four methods put the way from the gaseous precursor to the film too far uphill, by a mean 1.6 to 1.9 eV a molecule (47% to 57% of the mean size). Their spread doesn't show this error, and how it's shared among the steps is unknown.", "A random 162 steps were searched again on PET-MAD alone, about three times as hard and from another seed. In rev-vdW-DF2 its top was over 0.1 eV lower (about 14% of a typical barrier) in 24, and that much higher in 11. Only 10 of the lower ones were converged saddles that lead to the products, and those were at most 0.5 eV lower.", "As a test of the program alone, VASP made r²SCAN+rVV10 single points on the same structures for 1099 steps of smaller fragments without spin. Its barriers differed from our DFT code's by a mean 0.004 eV (0.6% of their mean size), and by at most 0.03."], "outcome": "The top is a saddle that was converged on DFT's forces, with a negative curvature along its mode. DFT relaxations from its two sides gave the structures before and after it. Those could stop at 0.05 eV/Å, so either may be a shelf and no true minimum.", "top_above_the_reactants_eV": {"rev-vdW-DF2": 1.06, "r²SCAN+rVV10": 1.12, "optB88-vdW": 1.09, "RPBE": 1.21, "range": "0.15 eV, 13% of their mean size (0.06 eV without RPBE)"}, "reaction_energy_eV": {"rev-vdW-DF2": -0.03, "r²SCAN+rVV10": -0.05, "optB88-vdW": 0.01, "RPBE": -0.01, "range": "0.06 eV, of values near zero (0.06 eV without RPBE)", "signs": "too near zero to tell"}, "rates": {"about": "By transition-state theory, at kT/h over the highest in free energy of the top and the two sides, with no tunnelling, diffusion or count of equivalent paths. Where two fragments meet, a constant is per site, and is to be multiplied by both coverages. The adsorbate's atoms vibrate harmonically on a rigid slab, with imaginary modes and those under 50 cm⁻¹ raised to that, which understates the entropy of what is loosely bound.", "°C": [200, 300, 400], "forward": {"rev-vdW-DF2_zero_point_change_to_the_top_eV": -0.15, "rev-vdW-DF2_prefactor_over_the_top_at_300_°C_per_s": "6.3e+11", "log10_rate_constant_per_s": {"rev-vdW-DF2": [2.1, 3.8, 5.0], "r²SCAN+rVV10": [1.5, 3.3, 4.5], "optB88-vdW": [1.8, 3.6, 4.8], "RPBE": [0.6, 2.5, 3.9], "range": [1.5, 1.3, 1.1], "range_without_RPBE": [0.6, 0.5, 0.5]}}, "backward": {"rev-vdW-DF2_zero_point_change_to_the_top_eV": -0.07, "rev-vdW-DF2_prefactor_over_the_top_at_300_°C_per_s": "3.2e+12", "log10_rate_constant_per_s": {"rev-vdW-DF2": [1.5, 3.5, 4.8], "r²SCAN+rVV10": [0.7, 2.8, 4.3], "optB88-vdW": [1.6, 3.5, 4.9], "RPBE": [0.2, 2.4, 3.9], "range": [1.4, 1.1, 1.0], "range_without_RPBE": [0.9, 0.7, 0.6]}}}, "in_rev-vdW-DF2": {"apart": {"Ru(OH)*": "Ru to 2 Al and 2 Ru", "RuO*": "Ru to 2 Al and 2 Ru", "H*": "H to 2 Ru"}, "along_the_path": {"before": {"eV_against_the_top_on_the_structures_mesh": -1.09, "parting_O2–H3_Å": 0.97, "bonded": "Ru to 2 Al and 2 Ru"}, "top": {"eV_against_the_top_on_the_structures_mesh": 0.0, "parting_O2–H3_Å": 1.39, "bonded": "Ru to 2 Al and 2 Ru; H to 1 Al and 1 Ru"}, "after": {"eV_against_the_top_on_the_structures_mesh": -1.17, "parting_O2–H3_Å": 4.57, "bonded": "Ru to 2 Al and 2 Ru; H to 1 Al and 2 Ru"}}, "at_the_top": {"bonds_to_the_slab_Å": {"Ru1–Ru(s)": [2.33, 2.4], "Ru1–Al(s)": [2.46, 3.09], "H3–Ru(s)": [1.94], "H3–Al(s)": [2.0]}, "own_bonds_Å": {"Ru1–O2": 1.81}, "bader_charge_e": -0.7, "bader_charges_e": {"Ru1": 0.05, "O2": -0.81, "H3": 0.06}, "work_function_eV": {"clean": 4.91, "with_it": 5.16}, "d_band_centre_of_the_bonded_atoms_when_clean_eV": -0.83, "largest_move_of_a_slab_atom_Å": 0.15, "wavenumbers_cm-1": "1288i 99 113 180 202 260 487 728 1067", "structure_Å": "Ru1 0.00 0.00 1.67; O2 -1.19 1.18 2.37; H3 -1.74 2.12 1.50; Al(s) -1.49 0.91 -0.06; Al(s) 2.10 -1.63 0.08; Ru(s) -0.52 -1.65 0.01; Ru(s) 1.30 0.88 -0.05; Ru(s) -2.23 3.29 0.04"}}, "run_times": ["a search for a fragment's poses with the learned potential PET-MAD (67 atoms): 150 s on 16 vCPUs (AMD EPYC).", "a search for a step's saddles with the learned potential PET-MAD (67 atoms): 445 s on 16 vCPUs (AMD EPYC).", "rev-vdW-DF2 search for a saddle and its ends in our DFT code, with the learned potential PET-MAD choosing the steps, 2 runs (67 atoms): 444 to 592 s each on 16 vCPUs (AMD EPYC).", "rev-vdW-DF2 relaxation of a slab in our DFT code (64 atoms): 22 s on 16 vCPUs (AMD EPYC).", "rev-vdW-DF2 single point on a slab in our DFT code, with a search for lower electronic states, 3 runs (64 to 67 atoms): 40 to 566 s each on 16 vCPUs (Intel Xeon).", "r²SCAN+rVV10 single point on a slab in our DFT code, with a search for lower electronic states, 2 runs (64 to 67 atoms): 60 to 102 s each on 16 vCPUs (AMD EPYC, Intel Xeon).", "optB88-vdW single point on a slab in our DFT code, with a search for lower electronic states, 2 runs (64 to 67 atoms): 32 to 61 s each on 16 vCPUs (AMD EPYC, Intel Xeon).", "RPBE single point on a slab in our DFT code, with a search for lower electronic states, 2 runs (64 to 67 atoms): 22 to 42 s each on 16 vCPUs (Intel Xeon).", "searches for saddles and their ends with a learned potential, and not DFT (67 atoms): 7 s on one shared H100.", "rev-vdW-DF2 force constants of an adsorbate by finite differences in our DFT code (67 atoms): 237 s on 16 vCPUs (AMD EPYC)."]}